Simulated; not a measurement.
{"formula": "NaNi2Mo2O10H3", "space_group": "C2/m", "property": "magnetic ground state among collinear orders", "method": {"name": "r²SCAN+U (U = 2.4 eV on Ni and 2.7 eV on Mo)", "program": "dft", "known_error": "On oxides and halides with a U in our tests, it told rightly whether a magnet has a net moment or is an antiferromagnet in 158 of 184, missed measured ordered moments by 0.3 μB on average, and gave an order to 10 of 11 that really have none. Its competing phases and elements may have used any of our builds. Put on one zero, their energies agreed within 0.13 meV per atom in nine of ten, but about one magnetic run in fifty ended in another state."}, "notes": ["The moments are spins alone, and a site's is that within a sphere whose radius is about 0.4 of its atom's shortest bond.", "A label such as O1 counts that element's sites, in the structure's order.", "In our tests on oxides of divalent Mn or Ni, the gap in r²SCAN with a U was mostly too narrow, by up to 1.8 eV."], "caution": "Some of these results are doubtful; see the notes after them.", "structure": {"cell": {"a": 9.269, "b": 6.257, "c": 7.585, "beta": 115.86}, "sites": [["Na", "2a", 0, 0, 0], ["Ni", "4f", 0.25, 0.25, 0.5], ["Mo", "4i", 0.4216, 0, 0.2169], ["O", "4i", 0.1457, 0, 0.5803], ["O", "4i", 0.2638, 0, 0.9844], ["O", "4i", 0.3324, 0, 0.3889], ["O", "8j", 0.0416, 0.271, 0.2437], ["H", "2c", 0, 0, 0.5], ["H", "4i", 0.1801, 0, 0.7219]], "relaxed_in": "r²SCAN+U (U = 2.4 eV on Ni and 2.7 eV on Mo)", "starting_structure": "a calculated one from the Materials Project"}, "values": {"magnetic_order": "antiferromagnetic", "kind_of_order_is_decided_in_this_method": true, "net_moment_μB_per_formula_unit": 0.0, "site_moments_μB": {"Ni": [1.71, -1.71], "O1": [0.04, -0.04], "O3": [0.05, -0.05]}, "list_of_orders": [{"order": "the ground state's order (spins opposed in none of the Ni–Ni pairs at 3.13 Å, all at 4.63 Å and all at 6.95 Å)", "energy_meV_per_magnetic_atom": -4.1}, {"order": "spins opposed in none of the Ni–Ni pairs at 3.13 Å, all at 4.63 Å and none at 6.95 Å", "energy_meV_per_magnetic_atom": -4.0}, {"order": "spins opposed in half of the Ni–Ni pairs at 3.13 Å, half at 4.63 Å and half at 6.95 Å", "energy_meV_per_magnetic_atom": -0.4}, {"order": "spins opposed in none of the Ni–Ni pairs at 3.13 Å, none at 4.63 Å and all at 6.95 Å", "energy_meV_per_magnetic_atom": -0.1}, {"order": "parallel spins", "energy_meV_per_magnetic_atom": 0}, {"order": "spins opposed in all of the Ni–Ni pairs at 3.13 Å, all at 4.63 Å and none at 6.95 Å", "energy_meV_per_magnetic_atom": 0.9}]}, "ground_state": {"method": "r²SCAN+U", "program": "dft", "energy_above_hull_meV_per_atom": 0}, "notes_on_the_results": {"notes": ["By their coarse meshes of k-points, the list's energies can be several meV off.", "Spins are parallel out to 3.13 Å, and opposed in all of the Ni–Ni pairs at 4.63 Å and in all at 5.59 Å. The spins form alternating (100) layers, 4.2 Å apart.", "This is the lowest state found from ten collinear starts. The list's distances and energies, per Ni, are from rougher runs with fewer k-points, on the structure relaxed from parallel spins. With the full k-points, and relaxed only where that promised a gain, this state lies 4.1 meV per Ni below parallel spins. Relaxing this order promised next to no gain, so its structure is the one to which the parallel start relaxed. The list leaves out further states, from +1.0 up."]}}